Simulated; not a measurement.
{"formula": "Rb4B9Se9", "space_group": "P-1", "property": "orbital make-up of the electronic states", "method": {"name": "r²SCAN, with Löwdin's projections of the states", "program": "our DFT code", "known_error": "In our tests on 61 crystals, our DFT code and VASP agreed within 0.05 eV on a centre and 1 point on a share nine times in ten, but another choice of orbitals often changes a share by 10 to 60% of itself, and typically moves a centre by 0.1 eV, or by 0.3 for an early metal's d and 0.7 for a metal's p."}, "notes": ["Our DFT code projects the states on free atoms' orbitals, made orthogonal by Löwdin's method, and our own script averages over energy, so counts and shares are approximate.", "A shell's centre is the mean energy of the middle 80% of its filled states, over all its element's atoms, and its marks are the means around their 10% and 90% points. Its count includes its share of the bonds, so a formally empty shell has one too.", "Energies are from the valence-band top, and states are counted down to −17 eV. A shell may have gaps between its marks, so its centre is a mean and needn't be a level. Weight in a distant band can pull a mark far out, and the centre too.", "The shares of the highest filled and the lowest empty state are means over any states that are degenerate with them. Those within 0.3 eV can differ, since a flatter band nearby can outweigh that state.", "The rest of the states lies in shells that aren't named, such as most elements' outer s, or in no orbital, as between the atoms. At the lowest empty state it is so large that the named shells are a poor description. Most metals' empty p shells aren't projected on, so their neighbours' counts and shares take in part of that weight.", "These states are calculated without spin–orbit coupling, which would split Rb 4p and Se 4p.", "The remaining notes are on the crystal's structure and ground state.", "The gap in r²SCAN is typically 20 to 30% too narrow, by our tests."], "structure": {"cell": {"a": 10.497, "b": 10.639, "c": 11.035, "alpha": 91.17, "beta": 104.54, "gamma": 109.55}, "sites": [["Rb", "2i", 0.1129, 0.3743, 0.1325], ["Rb", "2i", 0.1387, 0.0033, 0.3661], ["Rb", "2i", 0.2521, 0.63, 0.4751], ["Rb", "2i", 0.3277, 0.3845, 0.7474], ["B", "2i", 0.1357, 0.8206, 0.6853], ["B", "2i", 0.165, 0.76, 0.143], ["B", "2i", 0.3373, 0.9673, 0.0167], ["B", "2i", 0.3737, 0.8617, 0.9147], ["B", "2i", 0.3793, 0.0242, 0.8765], ["B", "2i", 0.4231, 0.2574, 0.254], ["B", "2i", 0.4398, 0.8687, 0.0806], ["B", "2i", 0.4519, 0.1347, 0.0202], ["B", "2i", 0.4891, 0.0377, 0.1444], ["Se", "2i", 0.0147, 0.6504, 0.2035], ["Se", "2i", 0.0231, 0.2594, 0.4559], ["Se", "2i", 0.1486, 0.9123, 0.0494], ["Se", "2i", 0.2174, 0.7104, 0.7997], ["Se", "2i", 0.2253, 0.0195, 0.7238], ["Se", "2i", 0.3426, 0.7218, 0.1716], ["Se", "2i", 0.4024, 0.376, 0.3722], ["Se", "2i", 0.4035, 0.29, 0.0742], ["Se", "2i", 0.472, 0.1001, 0.3092]], "relaxed_in": "r²SCAN", "starting_structure": "a measured one from the Crystallography Open Database"}, "values": {"filled_shells": {"Rb 4p": {"electrons_per_atom": 6.0, "centre_eV": -10.79, "lower_mark_eV": -11.3, "upper_mark_eV": -10.5}, "B 2p": {"electrons_per_atom": 2.4, "centre_eV": null, "lower_mark_eV": null, "upper_mark_eV": -2.0}, "Se 4p": {"electrons_per_atom": 4.5, "centre_eV": -2.21, "lower_mark_eV": -5.6, "upper_mark_eV": -0.4}}, "shares_within_0.3_eV_of_the_valence_band_top_percent": {"Se 4p": 94, "B 2p": 3, "the rest": 3}, "shares_within_0.3_eV_of_the_conduction_band_bottom_percent": {"Se 4p": 37, "B 2p": 28, "the rest": 34}, "shares_of_the_highest_filled_state_percent": {"Se 4p": 97, "B 2p": 1, "the rest": 2}, "shares_of_the_lowest_empty_state_percent": {"Se 4p": 33, "B 2p": 13, "the rest": 54}}, "ground_state": {"method": "r²SCAN", "program": "our DFT code", "energy_above_hull_meV_per_atom": 0, "magnetic_order": "none"}, "notes_on_the_results": {"notes": ["Part of B 2p lies far down, among the s bands, which pull its lower mark down to −13.1 eV, and can pull its centre too, which comes out at −5.74 eV, so neither is given as a value.", "The highest energy at which Rb 4p holds most of the states is −10.44 eV, and the next band begins 2.85 eV above that."]}, "run_times": {"this_property": ["Our DFT code, r²SCAN single point with density of states (44 atoms, 3×3×3 k-mesh, 6×6×6 k-mesh for the density of states): 20 min on 16 vCPUs (AMD EPYC)."]}}